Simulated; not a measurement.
{"material": "V₂B₃ on Ga₂AsSb(001)", "family": "metallic compounds on III–V and II–VI semiconductors", "design": {"semiconductor": "Ga2AsSb", "face": "(001)", "contact": "V2B3"}, "name": "V₂B₃ on Ga₂AsSb(001)", "semiconductor": "Ga2AsSb", "semiconductor_face": "(001)", "contact": "V2B3", "contact_structure": "relaxed from COD 1510956", "contact_space_group": "Cmcm", "spin": "none, so any magnetic order is left out", "terminating_element": null, "segregated_element": null, "method": "Periodic cells of alternating semiconductor and contact, each with two interfaces and its own orientation of the contact, which takes the strain. The learned potential PET-MAD chose each cell's endings and arrangement. Our DFT code then relaxed all but the semiconductor's middle in r²SCAN (PAW, 480 eV). A barrier joins r²SCAN's Fermi level to the bulk's HSE06 band edges through the electrostatic potential in that middle, with spin–orbit coupling in the valence edge. It and the interface energy are means of the cell's two interfaces. The interface energy is against the bulk semiconductor and the strained contact, whose strain energy is the learned potential's, at the chemical potentials given, which are in the middle of any range that is left free, and against the pure element for any added atoms. That with no reservoir has each cell at the potentials that favour it least, of those that the two crystals allow with the difference between the two mixed elements held as given. A relaxation has settled once its forces are under 0.12 eV/Å and the next step promises under 0.03 eV, or once they are under 0.35 eV/Å and two steps have gained under 0.03 eV.", "check_against_measurements": {"summary": "This method failed its comparison with measurements on such contacts. Against 47 published barriers of cleanly laid contacts on III–V crystals, nearly all pure metals and two on an antimony-covered face, it was 0.30 eV off (root mean square), and 0.19 eV too low on average. The difference between two contacts on one crystal was 0.22 eV off, which is worse than the 0.17 eV of predicting none, though the difference between two semiconductors under one metal did beat that. These compounds, the ordered alloys and interface energies are unchecked. So these values are this method's, and aren't known to be a real contact's.", "properties": {}}, "notes": ["arsenic's chemical potential is against its layers as r²SCAN relaxed them, which lie much further apart than in grey arsenic", "every interface is clean and at 0 K; the search lets the outer 3 to 4 Å of each crystal mix, which for a reactive metal can take up most or all of the contact, as that may be only 11 Å thick", "the search is short and can miss the lowest arrangement, and the barriers have no image lowering or band bending", "the k-mesh is shifted to leave out the zone's centre, so states at a band's very edge aren't sampled; a negative barrier means that the Fermi level lies in the band, and its size is rough", "VASP supplied the band edges' small steps from the k-mesh to the true extrema, and the spin–orbit shift", "the two mixed elements' chemical potentials differ as the energies of formation of GaAs and GaSb do, or as nearly as the contact allows", "Ga₂AsSb is an ordered crystal, which stands for the alloy with equal parts", "a parent compound's calculated gap is 0.2 to 0.4 eV too narrow, so this crystal's is probably narrower than the real alloy's"], "caution": "Some of these results are doubtful; see the notes after them.", "electron_barrier_eV": 0.05, "hole_barrier_eV": 0.36, "hse06_band_gap_eV": 0.41, "interface_energy_J_per_m2": 1.87, "interface_energy_with_no_reservoir_J_per_m2": 2.94, "values_are": "means over the cells", "cells_without_a_result": 0, "barrier_standard_error_eV": 0.17, "barrier_standard_error_is": "from these cells' scatter", "chemical_potentials_against_the_elements_eV": {"Ga": -0.2, "As": -0.63, "Sb": -0.2, "V": -1.06, "B": -0.71}, "cells": [{"contact_face": "(010)", "contact_strains_percent": [-0.6, -2.3], "area_angstrom2": 69.7, "formula": "As20B80Ga32Sb16V64", "electron_barrier_eV": -0.12, "hole_barrier_eV": 0.53, "interface_energy_J_per_m2": 1.82, "rough_electron_barriers_at_the_semiconductors_upper_and_lower_faces_from_the_field_in_its_middle_eV": [-0.05, -0.18], "k_mesh": [4, 4, 1], "largest_force_eV_per_angstrom": 0.098, "relaxation_settled": true, "thickest_mixed_layer_angstrom": 0.0, "contact_atoms": 144, "contact_atoms_over_3.6_angstrom_from_the_semiconductors": 108, "structure_from_the_learned_potential": {"lattice_angstrom": [[8.351, 0.0, 0.0], [0.0, 8.351, 0.0], [-3.136, 3.132, 42.147]], "species": ["V", "V", "V", "V", "V", "V", "V", "V", "B", "B", "B", "B", "B", "B", "B", "B", "B", "B", "B", "B", "B", "B", "B", "B", "V", "V", "V", "V", "V", "V", "V", "V", "As", "As", "Ga", "Ga", "Ga", "Ga", "As", "As", "Sb", "Sb", "Sb", "Sb", "Ga", "Ga", "Ga", "Ga", "As", "As", "As", "As", "Ga", "Ga", "Ga", "Ga", "Sb", "Sb", "Sb", "Sb", "Ga", "Ga", "Ga", "Ga", "As", "As", "As", "As", "Ga", "Ga", "Ga", "Ga", "Sb", "Sb", "Sb", "Sb", "Ga", "Ga", "Ga", "Ga", "As", "As", "As", "As", "Ga", "Ga", "Ga", "Ga", "Sb", "Sb", "Sb", "Sb", "Ga", "Ga", "Ga", "Ga", "As", "As", "As", "As", "V", "V", "V", "V", "V", "V", "V", "V", "B", "B", "B", "B", "B", "B", "B", "B", "B", "B", "B", "B", "B", "B", "B", "B", "V", "V", "V", "V", "V", "V", "V", "V", "V", "V", "V", "V", "V", "V", "V", "V", "B", "B", "B", "B", "B", "B", "B", "B", "B", "B", "B", "B", "B", "B", "B", "B", "V", "V", "V", "V", "V", "V", "V", "V", "B", "B", "B", "B", "B", "B", "B", "B", "B", "B", "B", "B", "B", "B", "B", "B", "V", "V", "V", "V", "V", "V", "V", "V", "B", "B", "B", "B", "B", "B", "B", "B", "B", "B", "B", "B", "B", "B", "B", "B", "V", "V", "V", "V", "V", "V", "V", "V"], "cartesian_positions_angstrom": [[3.141, 1.049, -16.862], [1.054, 3.135, -16.862], [3.141, 5.224, -16.862], [1.054, 7.311, -16.862], [7.319, 5.224, -16.859], [7.319, 1.049, -16.859], [5.227, 7.311, -16.859], [5.227, 3.135, -16.858], [5.225, 5.221, -16.151], [5.225, 1.045, -16.151], [7.322, 7.314, -16.151], [7.322, 3.138, -16.151], [1.057, 5.227, -16.149], [1.057, 1.051, -16.149], [3.139, 7.308, -16.148], [3.139, 3.132, -16.148], [2.098, 4.179, -15.238], [2.098, 0.004, -15.238], [6.274, 0.004, -15.221], [6.274, 4.179, -15.221], [8.364, 2.092, -15.201], [8.364, 6.267, -15.201], [4.185, 6.267, -15.201], [4.185, 2.091, -15.201], [6.275, 2.09, -14.492], [6.275, 6.265, -14.492], [4.173, 4.18, -14.471], [0.024, 0.0, -14.471], [4.173, 0.005, -14.471], [0.024, 4.176, -14.471], [2.099, 6.265, -14.453], [2.099, 2.09, -14.453], [6.27, 4.179, -12.874], [6.271, 0.004, -12.874], [0.043, 6.272, -12.798], [0.044, 2.096, -12.798], [4.156, 6.27, -12.8], [4.156, 2.094, -12.8], [2.098, 0.005, -12.668], [2.099, 4.182, -12.668], [7.731, 2.09, -10.183], [7.731, 6.266, -10.184], [4.8, 6.275, -10.183], [4.8, 2.099, -10.183], [8.261, 4.178, -8.675], [8.261, 8.353, -8.675], [4.268, 8.363, -8.674], [4.268, 4.188, -8.674], [6.266, 8.356, -7.182], [6.266, 4.181, -7.182], [2.088, 0.004, -7.423], [2.088, 4.18, -7.423], [6.263, 6.269, -5.844], [6.263, 2.093, -5.844], [2.088, 6.268, -5.964], [2.088, 2.092, -5.964], [8.351, 6.264, -4.326], [0.0, 2.088, -4.326], [4.176, 6.264, -4.326], [4.176, 2.088, -4.326], [0.0, 0.0, -2.748], [0.0, 4.176, -2.748], [4.176, 0.0, -2.748], [4.176, 4.176, -2.748], [6.264, 8.351, -1.374], [6.264, 4.176, -1.374], [2.088, 0.0, -1.374], [2.088, 4.176, -1.374], [6.264, 6.264, 0.0], [6.264, 2.088, 0.0], [2.088, 6.264, 0.0], [2.088, 2.088, 0.0], [8.351, 6.264, 1.579], [0.0, 2.088, 1.579], [4.176, 6.264, 1.579], [4.176, 2.088, 1.579], [0.0, 0.0, 3.158], [0.0, 4.176, 3.158], [4.176, 0.0, 3.158], [4.176, 4.176, 3.158], [6.264, 8.351, 4.531], [6.264, 4.176, 4.531], [2.088, 0.0, 4.531], [2.088, 4.176, 4.531], [6.261, 6.265, 5.902], [6.261, 2.09, 5.902], [2.085, 6.265, 5.901], [2.085, 2.09, 5.901], [4.172, 6.259, 7.495], [8.348, 2.083, 7.495], [-0.003, 6.259, 7.495], [4.172, 2.083, 7.495], [4.18, 4.172, 9.057], [0.004, -0.004, 9.056], [4.18, -0.004, 9.057], [0.004, 4.172, 9.056], [6.266, 4.178, 10.516], [2.09, 0.002, 10.516], [2.09, 4.178, 10.518], [6.266, 0.002, 10.518], [4.182, 4.179, 12.037], [4.18, 0.003, 12.037], [0.006, 0.003, 12.037], [0.005, 4.179, 12.037], [2.092, 2.089, 12.064], [6.268, 2.09, 12.064], [2.092, 6.266, 12.064], [6.268, 6.265, 12.064], [4.18, 2.091, 12.734], [4.18, 6.267, 12.734], [0.004, 2.091, 12.735], [0.004, 6.267, 12.734], [6.268, 0.004, 12.844], [2.092, 4.18, 12.844], [2.092, 0.004, 12.845], [6.268, 4.18, 12.845], [3.144, 3.13, 13.733], [7.319, 7.305, 13.733], [1.041, 5.23, 13.734], [5.216, 1.054, 13.734], [3.144, 7.305, 13.733], [1.041, 1.054, 13.734], [7.319, 3.13, 13.734], [5.216, 5.23, 13.734], [1.046, 3.134, 14.444], [5.222, 7.309, 14.444], [7.313, 1.05, 14.445], [1.046, 7.309, 14.445], [3.138, 5.226, 14.445], [7.314, 5.226, 14.445], [5.222, 3.133, 14.445], [3.138, 1.05, 14.445], [7.31, 3.137, 16.089], [5.223, 1.049, 16.089], [7.31, 7.312, 16.089], [5.223, 5.225, 16.089], [3.135, 3.137, 16.089], [1.048, 1.049, 16.089], [3.135, 7.312, 16.089], [1.048, 5.225, 16.089], [7.311, 1.048, 16.77], [5.224, 7.312, 16.77], [7.311, 5.224, 16.77], [5.224, 3.137, 16.77], [3.135, 1.048, 16.77], [1.048, 7.312, 16.77], [3.135, 5.224, 16.77], [1.048, 3.137, 16.77], [6.267, 2.092, 17.704], [4.18, 0.004, 17.704], [6.267, 6.268, 17.704], [4.179, 4.18, 17.704], [2.092, 2.092, 17.704], [0.004, 0.004, 17.704], [2.092, 6.268, 17.704], [0.004, 4.18, 17.704], [0.005, 2.092, 18.573], [6.268, 0.004, 18.574], [0.005, 6.268, 18.573], [6.268, 4.18, 18.574], [4.18, 2.092, 18.573], [2.093, 0.004, 18.574], [4.18, 6.268, 18.573], [2.093, 4.18, 18.574], [6.268, 2.092, 19.433], [4.18, 0.005, 19.433], [6.268, 6.268, 19.433], [4.18, 4.18, 19.433], [2.093, 2.092, 19.433], [0.005, 0.005, 19.433], [2.093, 6.268, 19.433], [0.005, 4.18, 19.433], [7.312, 1.048, 20.299], [5.224, 7.312, 20.299], [7.312, 5.224, 20.299], [5.224, 3.136, 20.299], [3.136, 1.048, 20.299], [1.049, 7.312, 20.299], [3.136, 5.224, 20.299], [1.049, 3.136, 20.299], [5.225, 1.049, 21.158], [3.137, 7.312, 21.158], [5.225, 5.224, 21.158], [3.137, 3.137, 21.158], [1.049, 1.049, 21.158], [7.313, 7.312, 21.158], [1.049, 5.225, 21.158], [7.313, 3.137, 21.158], [7.312, 1.048, 22.028], [5.224, 7.312, 22.028], [7.312, 5.224, 22.028], [5.224, 3.136, 22.028], [3.137, 1.048, 22.029], [1.049, 7.312, 22.028], [3.137, 5.224, 22.029], [1.049, 3.136, 22.028], [6.268, 2.092, 22.961], [4.18, 0.004, 22.963], [6.268, 6.268, 22.961], [4.18, 4.18, 22.963], [2.093, 2.092, 22.963], [0.005, 0.004, 22.961], [2.093, 6.268, 22.963], [0.005, 4.18, 22.961], [6.268, 0.004, 23.642], [4.181, 6.268, 23.644], [6.268, 4.18, 23.642], [4.181, 2.092, 23.644], [2.093, 0.005, 23.644], [0.005, 6.268, 23.642], [2.093, 4.181, 23.644], [0.005, 2.093, 23.642]]}, "structure_relaxed_in_r2scan": {"lattice_angstrom": [[8.351, 0.0, 0.0], [0.0, 8.351, 0.0], [-3.133, 3.134, 42.172]], "species": ["V", "V", "V", "V", "V", "V", "V", "V", "B", "B", "B", "B", "B", "B", "B", "B", "B", "B", "B", "B", "B", "B", "B", "B", "V", "V", "V", "V", "V", "V", "V", "V", "As", "As", "Ga", "Ga", "Ga", "Ga", "As", "As", "Sb", "Sb", "Sb", "Sb", "Ga", "Ga", "Ga", "Ga", "As", "As", "As", "As", "Ga", "Ga", "Ga", "Ga", "Sb", "Sb", "Sb", "Sb", "Ga", "Ga", "Ga", "Ga", "As", "As", "As", "As", "Ga", "Ga", "Ga", "Ga", "Sb", "Sb", "Sb", "Sb", "Ga", "Ga", "Ga", "Ga", "As", "As", "As", "As", "Ga", "Ga", "Ga", "Ga", "Sb", "Sb", "Sb", "Sb", "Ga", "Ga", "Ga", "Ga", "As", "As", "As", "As", "V", "V", "V", "V", "V", "V", "V", "V", "B", "B", "B", "B", "B", "B", "B", "B", "B", "B", "B", "B", "B", "B", "B", "B", "V", "V", "V", "V", "V", "V", "V", "V", "V", "V", "V", "V", "V", "V", "V", "V", "B", "B", "B", "B", "B", "B", "B", "B", "B", "B", "B", "B", "B", "B", "B", "B", "V", "V", "V", "V", "V", "V", "V", "V", "B", "B", "B", "B", "B", "B", "B", "B", "B", "B", "B", "B", "B", "B", "B", "B", "V", "V", "V", "V", "V", "V", "V", "V", "B", "B", "B", "B", "B", "B", "B", "B", "B", "B", "B", "B", "B", "B", "B", "B", "V", "V", "V", "V", "V", "V", "V", "V"], "cartesian_positions_angstrom": [[3.137, 1.046, -16.862], [1.051, 3.134, -16.862], [3.137, 5.222, -16.862], [1.051, 7.31, -16.862], [7.317, 5.224, -16.865], [7.317, 1.049, -16.865], [5.222, 7.307, -16.865], [5.222, 3.132, -16.865], [5.223, 5.22, -16.174], [5.223, 1.044, -16.174], [7.316, 7.312, -16.175], [7.316, 3.136, -16.175], [1.055, 5.223, -16.166], [1.055, 1.047, -16.166], [3.133, 7.309, -16.166], [3.133, 3.133, -16.166], [2.094, 4.178, -15.209], [2.094, 0.003, -15.209], [6.27, 0.002, -15.216], [6.27, 4.178, -15.216], [8.36, 2.09, -15.221], [8.36, 6.266, -15.221], [4.179, 6.266, -15.221], [4.179, 2.09, -15.221], [6.269, 2.09, -14.502], [6.269, 6.266, -14.502], [4.172, 4.181, -14.482], [0.016, -0.0, -14.482], [4.172, 0.005, -14.482], [0.016, 4.175, -14.482], [2.094, 6.266, -14.457], [2.094, 2.09, -14.457], [6.27, 4.178, -12.876], [6.27, 0.003, -12.876], [-0.001, 6.262, -12.836], [-0.001, 2.087, -12.836], [4.189, 6.268, -12.836], [4.189, 2.092, -12.836], [2.095, 0.002, -12.709], [2.096, 4.178, -12.709], [7.723, 2.093, -10.209], [7.723, 6.268, -10.209], [4.812, 6.264, -10.212], [4.812, 2.088, -10.212], [8.247, 4.18, -8.676], [8.247, 8.356, -8.676], [4.288, 8.352, -8.679], [4.288, 4.176, -8.679], [6.266, 8.354, -7.166], [6.266, 4.178, -7.166], [2.093, 0.001, -7.417], [2.093, 4.177, -7.417], [6.264, 6.266, -5.846], [6.264, 2.09, -5.846], [2.088, 6.265, -5.968], [2.088, 2.089, -5.968], [8.351, 6.264, -4.326], [0.0, 2.088, -4.326], [4.176, 6.264, -4.326], [4.176, 2.088, -4.326], [0.0, 0.0, -2.748], [0.0, 4.176, -2.748], [4.176, 0.0, -2.748], [4.176, 4.176, -2.748], [6.264, 8.351, -1.374], [6.264, 4.176, -1.374], [2.088, 0.0, -1.374], [2.088, 4.176, -1.374], [6.264, 6.264, 0.0], [6.264, 2.088, 0.0], [2.088, 6.264, 0.0], [2.088, 2.088, 0.0], [8.351, 6.264, 1.579], [0.0, 2.088, 1.579], [4.176, 6.264, 1.579], [4.176, 2.088, 1.579], [0.0, 0.0, 3.158], [0.0, 4.176, 3.158], [4.176, 0.0, 3.158], [4.176, 4.176, 3.158], [6.264, 8.351, 4.531], [6.264, 4.176, 4.531], [2.088, 0.0, 4.531], [2.088, 4.176, 4.531], [6.263, 6.264, 5.916], [6.263, 2.088, 5.916], [2.087, 6.264, 5.916], [2.087, 2.088, 5.916], [4.175, 6.261, 7.494], [8.35, 2.085, 7.494], [-0.001, 6.261, 7.494], [4.175, 2.086, 7.494], [4.178, 4.173, 9.054], [0.002, -0.003, 9.054], [4.178, -0.003, 9.054], [0.002, 4.173, 9.054], [6.265, 4.181, 10.476], [2.089, 0.006, 10.476], [2.089, 4.181, 10.476], [6.265, 0.005, 10.476], [4.18, 4.181, 12.053], [4.18, 0.005, 12.053], [0.005, 0.005, 12.052], [0.004, 4.181, 12.052], [2.094, 2.091, 12.055], [6.269, 2.092, 12.055], [2.094, 6.267, 12.055], [6.269, 6.267, 12.055], [4.181, 2.092, 12.731], [4.181, 6.268, 12.731], [0.005, 2.092, 12.731], [0.005, 6.268, 12.731], [6.269, 0.004, 12.837], [2.093, 4.18, 12.837], [2.093, 0.004, 12.837], [6.269, 4.18, 12.837], [3.146, 3.129, 13.729], [7.322, 7.305, 13.729], [1.04, 5.231, 13.729], [5.216, 1.056, 13.729], [3.146, 7.305, 13.729], [1.04, 1.056, 13.729], [7.322, 3.129, 13.729], [5.216, 5.231, 13.729], [1.05, 3.137, 14.437], [5.226, 7.312, 14.437], [7.311, 1.048, 14.437], [1.05, 7.312, 14.437], [3.135, 5.224, 14.438], [7.311, 5.224, 14.438], [5.226, 3.137, 14.437], [3.135, 1.048, 14.438], [7.313, 3.135, 16.096], [5.224, 1.05, 16.096], [7.313, 7.31, 16.096], [5.224, 5.225, 16.096], [3.137, 3.135, 16.096], [1.049, 1.05, 16.096], [3.137, 7.311, 16.096], [1.049, 5.225, 16.096], [7.312, 1.048, 16.77], [5.226, 7.312, 16.77], [7.312, 5.224, 16.77], [5.226, 3.136, 16.77], [3.136, 1.048, 16.77], [1.05, 7.312, 16.77], [3.136, 5.224, 16.77], [1.05, 3.137, 16.77], [6.268, 2.092, 17.706], [4.181, 0.005, 17.705], [6.268, 6.268, 17.706], [4.181, 4.181, 17.705], [2.092, 2.092, 17.706], [0.006, 0.005, 17.705], [2.092, 6.268, 17.706], [0.006, 4.181, 17.705], [0.004, 2.094, 18.56], [6.27, 0.003, 18.566], [0.004, 6.269, 18.56], [6.27, 4.179, 18.566], [4.18, 2.093, 18.56], [2.094, 0.004, 18.566], [4.18, 6.269, 18.56], [2.094, 4.179, 18.566], [6.269, 2.092, 19.439], [4.181, 0.004, 19.439], [6.269, 6.268, 19.439], [4.181, 4.18, 19.439], [2.093, 2.093, 19.439], [0.005, 0.004, 19.439], [2.093, 6.268, 19.439], [0.005, 4.18, 19.439], [7.313, 1.049, 20.308], [5.224, 7.312, 20.308], [7.313, 5.224, 20.308], [5.224, 3.136, 20.308], [3.137, 1.049, 20.308], [1.049, 7.312, 20.308], [3.137, 5.224, 20.308], [1.049, 3.136, 20.308], [5.225, 1.049, 21.184], [3.136, 7.312, 21.181], [5.225, 5.224, 21.184], [3.136, 3.136, 21.181], [1.049, 1.049, 21.184], [7.312, 7.311, 21.18], [1.049, 5.225, 21.184], [7.312, 3.136, 21.18], [7.313, 1.049, 22.042], [5.224, 7.312, 22.042], [7.313, 5.224, 22.042], [5.224, 3.136, 22.042], [3.137, 1.049, 22.042], [1.048, 7.312, 22.042], [3.137, 5.224, 22.042], [1.048, 3.136, 22.042], [6.268, 2.093, 22.976], [4.181, 0.004, 22.976], [6.268, 6.268, 22.976], [4.181, 4.18, 22.976], [2.093, 2.093, 22.975], [0.005, 0.005, 22.976], [2.093, 6.268, 22.975], [0.005, 4.18, 22.976], [6.268, 0.005, 23.656], [4.182, 6.266, 23.656], [6.268, 4.181, 23.656], [4.182, 2.09, 23.656], [2.091, 0.006, 23.656], [0.006, 6.268, 23.656], [2.091, 4.182, 23.656], [0.006, 2.092, 23.656]]}}, {"contact_face": "(010)", "contact_strains_percent": [-0.6, -2.3], "area_angstrom2": 87.2, "formula": "As20B80Ga44Sb19V60", "electron_barrier_eV": 0.22, "hole_barrier_eV": 0.19, "interface_energy_J_per_m2": 1.92, "rough_electron_barriers_at_the_semiconductors_upper_and_lower_faces_from_the_field_in_its_middle_eV": [0.16, 0.28], "k_mesh": [4, 4, 1], "largest_force_eV_per_angstrom": 0.178, "relaxation_settled": true, "thickest_mixed_layer_angstrom": 0.0, "contact_atoms": 140, "contact_atoms_over_3.6_angstrom_from_the_semiconductors": 90, "structure_from_the_learned_potential": {"lattice_angstrom": [[4.176, 8.351, 0.0], [-8.351, 4.176, 0.0], [-1.666, 0.408, 36.927]], "species": ["V", "V", "V", "V", "V", "V", "V", "V", "V", "V", "B", "B", "B", "B", "B", "B", "B", "B", "B", "B", "B", "B", "B", "B", "B", "B", "B", "B", "B", "B", "V", "V", "V", "V", "V", "V", "V", "V", "V", "V", "Ga", "Ga", "Ga", "Ga", "Ga", "Sb", "Sb", "Sb", "Sb", "Ga", "Ga", "Ga", "Ga", "Ga", "As", "As", "As", "As", "As", "Ga", "Ga", "Ga", "Ga", "Ga", "Sb", "Sb", "Sb", "Sb", "Sb", "Ga", "Ga", "Ga", "Ga", "Ga", "As", "As", "As", "As", "As", "Ga", "Ga", "Ga", "Ga", "Ga", "Sb", "Sb", "Sb", "Sb", "Sb", "Ga", "Ga", "Ga", "Ga", "Ga", "As", "As", "As", "As", "As", "Ga", "Ga", "Ga", "Ga", "Ga", "Sb", "Sb", "Sb", "Sb", "Sb", "Ga", "Ga", "Ga", "Ga", "Ga", "As", "As", "Ga", "Ga", "Ga", "Ga", "As", "As", "As", "V", "V", "V", "V", "V", "V", "V", "V", "V", "V", "B", "B", "B", "B", "B", "B", "B", "B", "B", "B", "B", "B", "B", "B", "B", "B", "B", "B", "B", "B", "V", "V", "V", "V", "V", "V", "V", "V", "V", "V", "B", "B", "B", "B", "B", "B", "B", "B", "B", "B", "B", "B", "B", "B", "B", "B", "B", "B", "B", "B", "V", "V", "V", "V", "V", "V", "V", "V", "V", "V", "V", "V", "V", "V", "V", "V", "V", "V", "V", "V", "B", "B", "B", "B", "B", "B", "B", "B", "B", "B", "B", "B", "B", "B", "B", "B", "B", "B", "B", "B"], "cartesian_positions_angstrom": [[3.563, 8.572, -15.307], [0.626, 8.991, -15.305], [-0.204, 3.146, -15.298], [0.211, 6.071, -15.297], [-2.713, 6.484, -15.296], [-3.132, 3.562, -15.297], [-5.209, 9.823, -15.294], [-6.047, 3.981, -15.294], [-5.629, 6.901, -15.29], [-2.295, 9.405, -15.292], [-1.873, 1.886, -14.431], [1.892, 7.323, -14.43], [-1.47, 4.817, -14.423], [-7.292, 5.658, -14.416], [-3.534, 11.068, -14.415], [-1.051, 7.742, -14.416], [1.465, 4.394, -14.409], [-3.95, 8.152, -14.409], [-0.636, 10.665, -14.407], [-4.381, 5.224, -14.397], [-7.499, 4.186, -13.561], [-1.255, 6.28, -13.554], [-1.673, 3.355, -13.549], [-4.17, 6.687, -13.542], [1.676, 5.859, -13.526], [-0.847, 9.198, -13.517], [-3.747, 9.609, -13.51], [2.097, 8.78, -13.51], [-4.591, 3.772, -13.504], [1.254, 2.942, -13.496], [-3.344, 2.09, -12.851], [0.427, 7.541, -12.846], [-0.405, 1.676, -12.835], [3.362, 7.113, -12.825], [-5.405, 8.352, -12.807], [-0.028, 4.626, -12.816], [-2.912, 5.032, -12.769], [-5.857, 5.44, -12.763], [-2.093, 10.871, -12.757], [-2.504, 7.916, -12.748], [1.79, 5.936, -11.223], [-0.613, 9.275, -11.093], [-4.632, 3.66, -11.002], [1.23, 3.117, -11.019], [-3.684, 9.631, -10.963], [-1.708, 3.135, -10.919], [-7.738, 4.222, -10.878], [-4.217, 6.66, -10.763], [-0.946, 6.41, -10.688], [-0.144, 8.543, -8.724], [-4.128, 8.63, -8.682], [-4.224, 4.017, -8.59], [0.123, 3.185, -8.585], [0.056, 0.712, -8.334], [-6.227, 4.191, -7.167], [2.116, 4.198, -7.361], [2.021, 8.357, -7.394], [-2.043, 4.13, -7.386], [-2.114, 8.328, -7.255], [-2.09, 10.41, -5.867], [-6.222, 6.334, -5.882], [2.074, 6.277, -5.952], [-2.126, 2.079, -5.937], [-2.088, 6.191, -5.917], [-4.176, 2.088, -4.326], [-4.176, 6.264, -4.326], [-4.176, 10.439, -4.326], [0.0, 2.088, -4.326], [0.0, 6.264, -4.326], [-4.176, 4.176, -2.748], [-4.176, 8.351, -2.748], [0.0, 0.0, -2.748], [0.0, 4.176, -2.748], [0.0, 8.351, -2.748], [-6.264, 4.176, -1.374], [2.088, 4.176, -1.374], [2.088, 8.351, -1.374], [-2.088, 4.176, -1.374], [-2.088, 8.351, -1.374], [-2.088, 10.439, 0.0], [-6.264, 6.264, 0.0], [2.088, 6.264, 0.0], [-2.088, 2.088, 0.0], [-2.088, 6.264, 0.0], [-4.176, 2.088, 1.579], [-4.176, 6.264, 1.579], [-4.176, 10.439, 1.579], [0.0, 2.088, 1.579], [0.0, 6.264, 1.579], [-4.176, 4.176, 3.158], [-4.176, 8.351, 3.158], [0.0, 0.0, 3.158], [0.0, 4.176, 3.158], [0.0, 8.351, 3.158], [-6.264, 4.176, 4.531], [2.088, 4.176, 4.531], [2.088, 8.351, 4.531], [-2.088, 4.176, 4.531], [-2.088, 8.351, 4.531], [-1.957, 10.465, 5.917], [-6.396, 6.238, 5.919], [2.048, 6.264, 5.848], [-2.092, 2.089, 6.03], [-2.05, 6.264, 5.849], [-4.154, 10.449, 7.281], [-4.198, 6.24, 7.285], [-0.0, 6.251, 7.501], [-0.003, 10.409, 7.785], [-0.002, 2.12, 7.781], [-4.163, 8.346, 8.76], [3.498, 8.128, 8.971], [-3.473, 4.397, 8.977], [-0.226, 8.17, 9.36], [0.252, 4.347, 9.379], [-2.424, 8.059, 10.413], [-5.898, 8.643, 10.416], [1.761, 7.473, 10.74], [0.834, 1.724, 10.926], [-1.746, 5.049, 10.745], [-0.815, 10.805, 10.917], [-3.672, 11.27, 10.984], [-2.078, 2.087, 10.954], [-4.656, 5.439, 10.99], [-5.418, 10.018, 12.489], [-5.846, 7.138, 12.496], [-2.484, 9.57, 12.496], [-2.911, 6.692, 12.491], [0.009, 6.265, 12.524], [0.441, 9.192, 12.537], [-0.421, 3.341, 12.538], [-6.254, 4.178, 12.561], [-3.345, 3.758, 12.56], [-0.814, 0.421, 12.56], [-1.659, 5.017, 13.22], [1.677, 7.516, 13.219], [-4.165, 8.354, 13.228], [1.232, 4.605, 13.229], [-1.212, 7.927, 13.231], [-2.079, 2.09, 13.274], [-4.588, 5.438, 13.286], [-5.004, 2.499, 13.26], [0.847, 1.682, 13.259], [-3.743, 11.27, 13.286], [-1.444, 6.471, 14.123], [1.464, 6.061, 14.122], [-4.379, 6.904, 14.13], [-3.952, 9.804, 14.13], [-1.868, 3.56, 14.143], [-1.03, 9.389, 14.134], [1.886, 8.971, 14.143], [1.05, 3.143, 14.133], [-4.795, 3.966, 14.152], [-7.712, 4.391, 14.151], [-2.702, 8.141, 15.011], [-5.631, 8.567, 15.01], [-3.123, 5.225, 15.02], [3.141, 7.306, 15.019], [-0.203, 4.805, 15.021], [0.222, 7.726, 15.021], [-3.54, 2.298, 15.026], [-0.617, 1.882, 15.025], [-6.047, 5.644, 15.026], [-2.286, 11.064, 15.027], [-1.87, 3.554, 15.886], [-1.453, 6.474, 15.877], [-4.376, 6.896, 15.879], [1.053, 3.138, 15.881], [-1.035, 9.394, 15.881], [-3.958, 9.812, 15.878], [1.47, 6.057, 15.876], [-4.793, 3.97, 15.891], [-7.716, 4.387, 15.89], [1.888, 8.978, 15.886], [-1.662, 5.015, 16.818], [-1.244, 7.935, 16.816], [-4.167, 8.354, 16.815], [1.262, 4.597, 16.816], [-5.002, 2.506, 16.82], [-3.75, 11.274, 16.818], [1.68, 7.517, 16.817], [-4.584, 5.434, 16.818], [0.843, 1.675, 16.82], [-2.079, 2.09, 16.82], [-3.331, 3.763, 17.507], [-2.914, 6.685, 17.505], [-5.837, 7.104, 17.507], [-0.408, 3.345, 17.508], [-2.497, 9.604, 17.506], [2.932, 5.847, 17.505], [0.009, 6.266, 17.506], [-6.255, 4.178, 17.506], [-0.826, 0.419, 17.508], [0.427, 9.188, 17.508], [-1.661, 5.015, 19.142], [-1.244, 7.937, 19.14], [-4.168, 8.354, 19.14], [1.263, 4.597, 19.142], [-5.004, 2.508, 19.141], [-3.749, 11.277, 19.141], [1.682, 7.518, 19.14], [-4.586, 5.433, 19.142], [0.846, 1.674, 19.143], [-2.077, 2.092, 19.141], [-3.333, 3.761, 19.829], [-2.916, 6.685, 19.828], [-5.838, 7.101, 19.834], [-0.408, 3.345, 19.831], [-2.5, 9.607, 19.83], [2.933, 5.847, 19.83], [0.01, 6.266, 19.83], [-6.256, 4.178, 19.832], [-0.823, 0.42, 19.832], [0.427, 9.188, 19.825], [-3.126, 5.223, 20.761], [-2.71, 8.147, 20.763], [-5.626, 8.564, 20.768], [-0.198, 4.805, 20.77], [-2.293, 11.069, 20.769], [3.145, 7.307, 20.765], [0.221, 7.729, 20.762], [-6.047, 5.638, 20.772], [-0.612, 1.886, 20.765], [-3.541, 2.297, 20.76]]}, "structure_relaxed_in_r2scan": {"lattice_angstrom": [[4.176, 8.351, 0.0], [-8.351, 4.176, 0.0], [-1.627, 0.415, 36.957]], "species": ["V", "V", "V", "V", "V", "V", "V", "V", "V", "V", "B", "B", "B", "B", "B", "B", "B", "B", "B", "B", "B", "B", "B", "B", "B", "B", "B", "B", "B", "B", "V", "V", "V", "V", "V", "V", "V", "V", "V", "V", "Ga", "Ga", "Ga", "Ga", "Ga", "Sb", "Sb", "Sb", "Sb", "Ga", "Ga", "Ga", "Ga", "Ga", "As", "As", "As", "As", "As", "Ga", "Ga", "Ga", "Ga", "Ga", "Sb", "Sb", "Sb", "Sb", "Sb", "Ga", "Ga", "Ga", "Ga", "Ga", "As", "As", "As", "As", "As", "Ga", "Ga", "Ga", "Ga", "Ga", "Sb", "Sb", "Sb", "Sb", "Sb", "Ga", "Ga", "Ga", "Ga", "Ga", "As", "As", "As", "As", "As", "Ga", "Ga", "Ga", "Ga", "Ga", "Sb", "Sb", "Sb", "Sb", "Sb", "Ga", "Ga", "Ga", "Ga", "Ga", "As", "As", "Ga", "Ga", "Ga", "Ga", "As", "As", "As", "V", "V", "V", "V", "V", "V", "V", "V", "V", "V", "B", "B", "B", "B", "B", "B", "B", "B", "B", "B", "B", "B", "B", "B", "B", "B", "B", "B", "B", "B", "V", "V", "V", "V", "V", "V", "V", "V", "V", "V", "B", "B", "B", "B", "B", "B", "B", "B", "B", "B", "B", "B", "B", "B", "B", "B", "B", "B", "B", "B", "V", "V", "V", "V", "V", "V", "V", "V", "V", "V", "V", "V", "V", "V", "V", "V", "V", "V", "V", "V", "B", "B", "B", "B", "B", "B", "B", "B", "B", "B", "B", "B", "B", "B", "B", "B", "B", "B", "B", "B"], "cartesian_positions_angstrom": [[3.52, 8.567, -15.324], [0.591, 8.982, -15.317], [-0.238, 3.135, -15.323], [0.172, 6.061, -15.312], [-2.751, 6.476, -15.315], [-3.173, 3.552, -15.312], [-5.249, 9.816, -15.313], [-6.079, 3.973, -15.314], [-5.666, 6.894, -15.312], [-2.332, 9.399, -15.306], [-1.909, 1.879, -14.455], [1.853, 7.316, -14.441], [-1.506, 4.813, -14.444], [-7.329, 5.649, -14.436], [-3.576, 11.061, -14.426], [-1.087, 7.736, -14.417], [1.43, 4.384, -14.431], [-3.989, 8.146, -14.424], [-0.674, 10.655, -14.422], [-4.419, 5.218, -14.417], [-7.533, 4.182, -13.567], [-1.291, 6.273, -13.541], [-1.707, 3.345, -13.563], [-4.21, 6.677, -13.552], [1.64, 5.848, -13.543], [-0.887, 9.196, -13.51], [-3.789, 9.604, -13.505], [2.059, 8.774, -13.518], [-4.625, 3.764, -13.514], [1.217, 2.93, -13.518], [-3.368, 2.086, -12.873], [0.4, 7.534, -12.842], [-0.452, 1.669, -12.856], [3.321, 7.119, -12.833], [-5.45, 8.339, -12.83], [-0.066, 4.605, -12.85], [-2.931, 5.023, -12.79], [-5.898, 5.432, -12.796], [-2.133, 10.875, -12.786], [-2.546, 7.908, -12.769], [1.741, 5.91, -11.272], [-0.677, 9.288, -11.1], [-4.632, 3.65, -11.039], [1.193, 3.192, -10.973], [-3.759, 9.636, -10.967], [-1.746, 3.084, -10.944], [-7.747, 4.259, -10.913], [-4.3, 6.681, -10.823], [-1.025, 6.403, -10.742], [-0.137, 8.692, -8.708], [-4.11, 8.683, -8.655], [-4.203, 3.994, -8.617], [0.202, 3.245, -8.596], [0.069, 0.753, -8.31], [-6.209, 4.19, -7.16], [2.15, 4.2, -7.301], [2.024, 8.351, -7.398], [-2.005, 4.13, -7.392], [-2.1, 8.325, -7.229], [-2.088, 10.411, -5.863], [-6.218, 6.322, -5.869], [2.072, 6.29, -5.937], [-2.115, 2.084, -5.941], [-2.086, 6.176, -5.92], [-4.176, 2.088, -4.326], [-4.176, 6.264, -4.326], [-4.176, 10.439, -4.326], [0.0, 2.088, -4.326], [0.0, 6.264, -4.326], [-4.176, 4.176, -2.748], [-4.176, 8.351, -2.748], [0.0, 0.0, -2.748], [0.0, 4.176, -2.748], [0.0, 8.351, -2.748], [-6.264, 4.176, -1.374], [2.088, 4.176, -1.374], [2.088, 8.351, -1.374], [-2.088, 4.176, -1.374], [-2.088, 8.351, -1.374], [-2.088, 10.439, 0.0], [-6.264, 6.264, 0.0], [2.088, 6.264, 0.0], [-2.088, 2.088, 0.0], [-2.088, 6.264, 0.0], [-4.176, 2.088, 1.579], [-4.176, 6.264, 1.579], [-4.176, 10.439, 1.579], [0.0, 2.088, 1.579], [0.0, 6.264, 1.579], [-4.176, 4.176, 3.158], [-4.176, 8.351, 3.158], [0.0, 0.0, 3.158], [0.0, 4.176, 3.158], [0.0, 8.351, 3.158], [-6.264, 4.176, 4.531], [2.088, 4.176, 4.531], [2.088, 8.351, 4.531], [-2.088, 4.176, 4.531], [-2.088, 8.351, 4.531], [-1.982, 10.468, 5.928], [-6.362, 6.236, 5.928], [2.07, 6.255, 5.824], [-2.087, 2.088, 6.043], [-2.064, 6.272, 5.825], [-4.18, 10.458, 7.301], [-4.164, 6.245, 7.304], [0.004, 6.266, 7.419], [-0.022, 10.449, 7.805], [0.03, 2.083, 7.803], [-4.166, 8.353, 8.809], [3.377, 8.13, 8.998], [-3.358, 4.401, 8.998], [-0.204, 8.156, 9.261], [0.224, 4.378, 9.259], [-2.371, 8.08, 10.397], [-5.96, 8.627, 10.397], [1.67, 7.475, 10.813], [0.827, 1.728, 10.896], [-1.648, 5.054, 10.814], [-0.809, 10.801, 10.903], [-3.681, 11.225, 10.956], [-2.077, 2.089, 10.928], [-4.648, 5.481, 10.958], [-5.419, 10.015, 12.484], [-5.857, 7.135, 12.496], [-2.476, 9.569, 12.499], [-2.912, 6.692, 12.484], [0.01, 6.266, 12.566], [0.447, 9.212, 12.55], [-0.426, 3.318, 12.55], [-6.255, 4.177, 12.579], [-3.334, 3.769, 12.558], [-0.82, 0.41, 12.556], [-1.658, 5.011, 13.229], [1.679, 7.52, 13.229], [-4.166, 8.353, 13.229], [1.225, 4.601, 13.215], [-1.204, 7.929, 13.216], [-2.077, 2.09, 13.275], [-4.596, 5.442, 13.28], [-4.996, 2.509, 13.279], [0.84, 1.67, 13.283], [-3.735, 11.264, 13.281], [-1.45, 6.474, 14.125], [1.471, 6.056, 14.124], [-4.379, 6.901, 14.135], [-3.952, 9.805, 14.135], [-1.868, 3.556, 14.152], [-1.029, 9.386, 14.145], [1.889, 8.974, 14.153], [1.05, 3.144, 14.145], [-4.793, 3.975, 14.168], [-7.714, 4.379, 14.168], [-2.704, 8.14, 15.017], [-5.627, 8.566, 15.016], [-3.121, 5.226, 15.033], [3.142, 7.305, 15.034], [-0.207, 4.802, 15.026], [0.228, 7.729, 15.026], [-3.541, 2.305, 15.038], [-0.614, 1.875, 15.039], [-6.049, 5.644, 15.04], [-2.283, 11.062, 15.038], [-1.87, 3.554, 15.895], [-1.454, 6.474, 15.882], [-4.376, 6.896, 15.886], [1.055, 3.135, 15.891], [-1.035, 9.395, 15.891], [-3.955, 9.811, 15.887], [1.474, 6.056, 15.882], [-4.79, 3.971, 15.902], [-7.716, 4.384, 15.903], [1.89, 8.977, 15.895], [-1.662, 5.016, 16.827], [-1.244, 7.933, 16.823], [-4.166, 8.353, 16.823], [1.264, 4.597, 16.823], [-5.0, 2.506, 16.833], [-3.748, 11.272, 16.831], [1.682, 7.515, 16.828], [-4.582, 5.434, 16.83], [0.845, 1.674, 16.833], [-2.078, 2.09, 16.834], [-3.33, 3.76, 17.521], [-2.912, 6.686, 17.517], [-5.837, 7.102, 17.519], [-0.408, 3.348, 17.518], [-2.494, 9.605, 17.519], [2.933, 5.845, 17.516], [0.01, 6.265, 17.516], [-6.253, 4.178, 17.521], [-0.824, 0.419, 17.522], [0.428, 9.183, 17.519], [-1.66, 5.014, 19.151], [-1.245, 7.934, 19.15], [-4.167, 8.353, 19.153], [1.265, 4.597, 19.151], [-5.003, 2.506, 19.152], [-3.746, 11.274, 19.155], [1.682, 7.515, 19.154], [-4.585, 5.432, 19.154], [0.847, 1.673, 19.153], [-2.076, 2.089, 19.152], [-3.332, 3.761, 19.838], [-2.915, 6.685, 19.842], [-5.835, 7.101, 19.846], [-0.405, 3.344, 19.839], [-2.497, 9.605, 19.846], [2.936, 5.847, 19.844], [0.011, 6.265, 19.841], [-6.254, 4.177, 19.845], [-0.82, 0.418, 19.845], [0.426, 9.187, 19.838], [-3.124, 5.222, 20.775], [-2.709, 8.146, 20.786], [-5.624, 8.562, 20.784], [-0.197, 4.805, 20.778], [-2.29, 11.067, 20.785], [3.146, 7.306, 20.784], [0.22, 7.725, 20.775], [-6.045, 5.638, 20.784], [-0.611, 1.882, 20.777], [-3.54, 2.298, 20.77]]}}], "notes_on_the_results": {"notes": ["in cell 1 the two interfaces together are rich in the semiconductor's anions, as the search could choose among a face's endings and add atoms; a real contact with fewer to draw on could have another barrier", "at electron barriers under 0.19 eV the Fermi level is inside r²SCAN's own conduction band, whose electrons may hold the barrier up", "the search could add or remove atoms at the chemical potentials given, as if from a reservoir, and the interface energy includes what that gained; had the two crystals been their only source, with pure elements left over or the alloy's proportions shifted, the same cells would give 2.94 J/m², or less if those elements reacted in turn", "along (001) this ordered alloy is a stack of pure planes, and the search tried only three of each face's four endings, so which parent compound's layer meets the contact, and a surplus of up to a plane, may come from that limit or from only a slight preference"]}, "run_times": ["structure search with the learned potential PET-MAD, 3 runs (212 to 241 atoms): 1,240 to 2,331 s each on 16 vCPUs (AMD EPYC).", "r²SCAN relaxation in our DFT code, 2 runs (212 to 223 atoms): 420 to 493 s each on 16 vCPUs (AMD EPYC, Intel Xeon).", "r²SCAN single point in our DFT code (212 atoms): 703 s on 60 vCPUs (AMD EPYC).", "r²SCAN single point in our DFT code (223 atoms): 238 s on 60 vCPUs (Intel Xeon)."]}